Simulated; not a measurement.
{"material": "amorphous SiO₂/largely crystalline HfO₂ with an oxide layer of 75% P and 25% Ti", "family": "dipole layers between amorphous silica and largely crystalline hafnia", "design": {"dopant": "P", "codopant": "Ti", "share": 25}, "added_cations_1e14_per_cm2": {"P": 5.44, "Ti": 1.81}, "method": "Learned potentials made this structure. NEP89 quenched the two films, and PET-MAD relaxed them, and then, with every mass set to 25 u, melted the middle of the stack at 5000 K, held it at 3200 K for 4.5 ps, cooled it to 1400 K in 9 ps and then to 100 K, and relaxed it. r²SCAN at 500 eV (PAW, Γ point, dipole correction) then relaxed it for up to 12 steps, towards 0.12 eV/Å. Atoms tagged 0 stayed where the potentials put them, and those tagged 2 moved as one body. The undoped stacks' and crystalline oxides' values were calculated beforehand in the DFT code, with the same PAW files. A threshold shift is the vacuum step of a blank, which is the same stack with a layer of HfO₂, less this stack's. Each film's order is measured by the strongest Bragg peak of its outermost 12 cations, which is 1 in a perfect crystal. With only that many atoms, even a glass has a sizeable peak by chance. They are mostly atoms that are held during the melt, so either film can be less ordered nearer the layer. A cell counts only if a chain of bonds to oxygen joins the silica to the hafnia. By our own rule, a bond is within 1.25 times the sum of two covalent radii, or 3.1 Å for Ag, Cd, Hg, Tl, Pb, Bi and Po. This test wasn't applied to the blank's cells, or to those of the check against measurements. In trials with P alone, no chain of bonds joined the silica to the hafnia in 3 of 16 cells. The shift of such a cell is that of two separate faces with the oxide between them, and not of a bonded gate stack.", "check_against_measurements": "This method missed its check: for six elements, differences between mean shifts were 0.32 V off, where 0.25 was allowed and predicting no change gives 0.44. That supports a large change's direction, and not its size. The other quantities are unchecked. No measured shift was compared for P. Measured with Ti alone, in other stacks: about +0.25 V for 1 nm of its oxide (Maeng et al., Applied Physics Letters 96, 082905, 2010).", "limits": "There is no silicon channel, gate metal or fixed charge, and the layer was put at the interface by hand. The potentials have no explicit long-range electrostatics. PET-MAD's energies favour large dipoles more than r²SCAN's do, so it probably exaggerates differences between layers. The slab's free faces can set its gap. The melt's height is fixed by an assumed volume for each oxide, which the added thickness mostly repeats.", "zero_of_the_shifts": "The blank only adds HfO₂ to HfO₂, which should shift nothing, yet its vacuum step lies 0.26 ± 0.05 V from that of the stack with no layer, for an unknown cause. So the zero of these shifts is unsure by about that much, and those from the blank were mostly more negative than the measured ones.", "threshold_shift_of_all_cells_V": {"mean": -0.419, "standard_error": 0.09, "cells": 112, "mean_from_the_stack_with_no_layer": -0.178}, "r2SCAN": {"vacuum_step_hafnia_less_silica_eV": -0.234, "slab_gap_eV": 2.798, "highest_filled_state_shares": {"Si": 0.0, "O": 0.95, "Hf": 0.05, "P": 0.0, "Ti": 0.0}, "lowest_empty_state_shares": {"Si": 0.0, "O": 0.19, "Hf": 0.03, "P": 0.01, "Ti": 0.77}, "threshold_shift_V": -1.46, "largest_force_left_eV_per_angstrom": 0.067, "dopants": {"P": {"effective_coordination_number": 3.92, "oxygen_bond_angstrom": 1.533, "share_of_its_oxygens_on_Si": 0.22, "share_of_its_oxygens_on_Hf": 0.57}, "Ti": {"effective_coordination_number": 5.05, "oxygen_bond_angstrom": 1.918, "share_of_its_oxygens_on_Si": 0.09, "share_of_its_oxygens_on_Hf": 0.64}}, "strongest_Bragg_peak_of_the_outermost": {"Hf": 1.0, "Si": 0.62}, "fewest_bonds_to_cut_to_part_the_films": 6, "Si_O_Si_bridges": 45, "oxygens_on_one_Si": 6, "O_O_bonds": 0}, "structure_from_the_learned_potentials": {"cell_angstrom": [10.5, 10.5, 30.0], "elements": "Si O O O O O Si O O O O O Si Si O Si O O O Si O O O Si O Si Si Si O O Si Si O Si Si Si O O O Si Si O Si O O Si O O O O O Si O Si O O O O Si O Si O Si O O O O O O O O O O O O O O O Hf Hf O O O O O Hf Hf Hf Hf O O O O O O O Hf O Hf Hf O Hf O Hf Hf O O O O O Hf O O O O O O Hf O O O Hf O O Hf Hf O Hf O O Hf O Hf Hf O Hf O O O O O O Hf Hf P P O O O O O O O P Ti O O O Ti P O P O O O O O O O O P", "tags": "110111110011111110000100100001110110001000001000001010101010001011100111111222121221212111212211212222212221112112122112121111122212212211122211111111111111111111111111111", "positions_angstrom": [[9.995, 2.64, 11.411], [1.769, 6.594, 12.954], [5.498, 1.942, 7.743], [5.762, 7.843, 11.511], [8.652, 2.011, 12.109], [3.698, 8.075, 9.704], [2.635, 6.915, 9.35], [2.23, 2.719, 14.444], [8.62, 5.064, 6.643], [3.021, 6.167, 7.949], [3.363, 1.63, 12.361], [7.087, 3.931, 11.381], [4.992, 8.71, 10.403], [7.1, 2.502, 12.188], [4.366, 6.347, 12.951], [8.303, 6.377, 13.384], [8.258, 6.175, 11.803], [2.45, 4.68, 5.74], [6.457, 4.384, 7.972], [3.416, 8.642, 6.204], [3.221, 0.674, 7.383], [8.131, 5.637, 9.298], [1.993, 8.897, 7.0], [6.089, 3.212, 6.921], [0.98, 4.903, 14.717], [8.752, 9.887, 7.265], [2.376, 6.126, 6.434], [6.188, 8.374, 7.755], [5.011, 3.895, 5.917], [3.83, 1.706, 9.855], [2.987, 5.808, 12.244], [4.425, 1.14, 11.241], [9.232, 0.253, 5.966], [8.245, 4.953, 10.761], [0.791, 6.499, 14.231], [0.744, 7.982, 7.527], [3.233, 3.182, 7.736], [9.786, 8.64, 7.438], [1.154, 7.558, 9.07], [7.53, 5.58, 7.759], [8.826, 3.444, 6.544], [0.48, 1.343, 7.583], [0.002, 1.269, 6.024], [3.533, 9.895, 5.174], [2.756, 5.956, 10.646], [3.462, 3.5, 6.136], [7.404, 2.807, 6.073], [4.726, 8.61, 7.137], [8.807, 0.345, 8.584], [3.287, 2.171, 5.23], [6.941, 7.198, 13.748], [3.953, 1.818, 8.285], [0.814, 2.607, 12.325], [2.821, 0.724, 5.777], [2.959, 4.216, 12.467], [9.991, 2.781, 5.617], [5.949, 1.622, 11.481], [9.069, 2.975, 8.086], [5.508, 7.499, 13.05], [6.768, 6.92, 7.337], [9.789, 1.638, 8.644], [0.836, 6.633, 6.596], [2.337, 2.784, 12.826], [7.237, 9.408, 7.091], [4.475, 10.048, 11.128], [10.378, 1.773, 10.116], [9.651, 4.149, 10.931], [3.229, 7.18, 5.523], [1.272, 0.677, 5.263], [9.789, 6.893, 13.739], [4.935, 3.185, 15.263], [6.143, 8.832, 9.291], [3.991, 6.531, 16.023], [9.62, 7.142, 19.18], [1.589, 6.191, 17.576], [10.073, 5.362, 24.777], [2.016, 5.368, 24.816], [7.584, 3.62, 23.008], [5.064, 4.187, 20.247], [0.868, 0.112, 24.397], [0.179, 3.892, 18.72], [10.11, 3.612, 22.82], [2.017, 8.861, 24.816], [7.615, 10.379, 18.024], [4.817, 5.374, 24.758], [9.991, 0.028, 20.788], [3.448, 8.866, 23.282], [2.172, 5.111, 19.289], [10.431, 7.396, 17.345], [6.347, 8.96, 20.254], [4.819, 1.873, 24.76], [3.48, 5.011, 21.056], [10.11, 7.114, 22.82], [4.859, 7.118, 22.8], [6.33, 5.597, 20.494], [5.63, 3.48, 18.161], [8.701, 5.37, 23.304], [2.026, 7.067, 19.962], [8.7, 1.87, 23.304], [0.868, 7.114, 24.399], [7.586, 7.122, 23.009], [6.109, 0.122, 24.392], [4.818, 8.871, 24.756], [2.493, 8.987, 19.47], [0.869, 3.613, 24.399], [2.33, 0.114, 22.998], [4.858, 3.617, 22.803], [5.215, 0.293, 18.718], [0.809, 5.072, 20.84], [6.018, 2.069, 20.401], [6.11, 3.621, 24.391], [0.596, 2.98, 16.23], [7.045, 7.339, 18.374], [7.258, 5.371, 24.821], [4.106, 5.294, 18.61], [2.332, 3.617, 23.001], [10.073, 8.87, 24.776], [6.618, 1.838, 18.473], [8.986, 1.805, 21.228], [2.019, 1.863, 24.816], [8.45, 2.729, 18.903], [6.11, 7.121, 24.388], [0.933, 9.118, 20.817], [1.423, 8.715, 17.718], [4.716, 4.757, 16.779], [5.933, 8.919, 18.124], [6.612, 1.615, 16.262], [3.449, 1.866, 23.284], [7.26, 1.873, 24.826], [7.582, 0.123, 23.01], [7.531, 7.154, 20.245], [7.258, 8.873, 24.822], [3.448, 5.369, 23.284], [5.232, 0.094, 20.768], [2.329, 7.117, 22.997], [8.7, 8.872, 23.303], [8.883, 8.77, 21.176], [2.371, 0.541, 19.116], [6.728, 2.321, 13.799], [4.857, 0.12, 22.803], [10.078, 1.863, 24.773], [10.108, 0.11, 22.817], [0.221, 7.073, 20.863], [9.799, 3.662, 20.613], [2.362, 1.773, 20.006], [8.04, 5.148, 15.882], [4.954, 0.684, 14.628], [3.98, 8.299, 18.111], [8.469, 3.784, 16.399], [3.743, 9.262, 21.018], [4.964, 8.872, 13.762], [0.933, 1.87, 20.619], [8.146, 5.015, 14.304], [1.661, 3.717, 15.495], [2.805, 7.677, 16.667], [3.462, 1.599, 21.097], [9.931, 10.364, 18.813], [9.325, 9.081, 16.731], [9.67, 2.925, 17.51], [5.829, 1.998, 15.052], [8.865, 5.492, 21.118], [9.092, 10.338, 17.536], [9.41, 1.14, 16.811], [2.747, 3.041, 19.254], [5.871, 9.296, 16.064], [3.382, 9.368, 15.603], [1.156, 7.482, 15.43], [6.601, 5.432, 16.226], [2.787, 4.119, 16.393], [9.038, 6.195, 16.338], [4.77, 9.65, 15.098]]}, "structure_after_r2SCAN": {"cell_angstrom": [10.5, 10.5, 30.0], "elements": "Si O O O O O Si O O O O O Si Si O Si O O O Si O O O Si O Si Si Si O O Si Si O Si Si Si O O O Si Si O Si O O Si O O O O O Si O Si O O O O Si O Si O Si O O O O O O O O O O O O O O O Hf Hf O O O O O Hf Hf Hf Hf O O O O O O O Hf O Hf Hf O Hf O Hf Hf O O O O O Hf O O O O O O Hf O O O Hf O O Hf Hf O Hf O O Hf O Hf Hf O Hf O O O O O O Hf Hf P P O O O O O O O P Ti O O O Ti P O P O O O O O O O O P", "tags": "110111110011111110000100100001110110001000001000001010101010001011100111111222121221212111212211212222212221112112122112121111122212212211122211111111111111111111111111111", "positions_angstrom": [[9.917, 2.661, 11.424], [1.733, 6.683, 12.961], [5.498, 1.942, 7.743], [5.617, 7.846, 11.52], [8.568, 2.05, 12.123], [3.643, 8.157, 9.651], [2.63, 6.938, 9.354], [2.098, 2.774, 14.468], [8.62, 5.064, 6.643], [3.021, 6.167, 7.949], [3.266, 1.675, 12.357], [7.032, 4.004, 11.44], [4.94, 8.749, 10.391], [7.026, 2.574, 12.25], [4.323, 6.355, 13.033], [8.248, 6.45, 13.397], [8.231, 6.234, 11.811], [2.45, 4.68, 5.74], [6.457, 4.384, 7.972], [3.416, 8.642, 6.204], [3.221, 0.674, 7.383], [8.096, 5.654, 9.306], [1.993, 8.897, 7.0], [6.089, 3.212, 6.921], [0.918, 4.994, 14.693], [8.752, 9.887, 7.265], [2.376, 6.126, 6.434], [6.188, 8.374, 7.755], [5.011, 3.895, 5.917], [3.809, 1.741, 9.851], [2.949, 5.857, 12.288], [4.363, 1.195, 11.265], [9.232, 0.253, 5.966], [8.196, 4.999, 10.792], [0.738, 6.591, 14.238], [0.744, 7.982, 7.527], [3.233, 3.182, 7.736], [9.786, 8.64, 7.438], [1.136, 7.543, 9.062], [7.53, 5.58, 7.759], [8.826, 3.444, 6.544], [0.48, 1.343, 7.583], [0.002, 1.269, 6.024], [3.533, 9.895, 5.174], [2.792, 6.024, 10.674], [3.462, 3.5, 6.136], [7.404, 2.807, 6.073], [4.726, 8.61, 7.137], [8.807, 0.345, 8.584], [3.287, 2.171, 5.23], [6.897, 7.3, 13.726], [3.953, 1.818, 8.285], [0.735, 2.645, 12.33], [2.821, 0.724, 5.777], [2.87, 4.261, 12.482], [9.991, 2.781, 5.617], [5.862, 1.72, 11.533], [9.069, 2.975, 8.086], [5.432, 7.548, 13.083], [6.768, 6.92, 7.337], [9.789, 1.638, 8.644], [0.836, 6.633, 6.596], [2.247, 2.83, 12.854], [7.237, 9.408, 7.091], [4.468, 10.108, 11.104], [10.319, 1.784, 10.133], [9.585, 4.166, 10.929], [3.229, 7.18, 5.523], [1.272, 0.677, 5.263], [9.735, 6.962, 13.739], [4.806, 3.243, 15.283], [6.125, 8.806, 9.297], [3.837, 6.599, 16.096], [9.471, 7.22, 19.216], [1.424, 6.272, 17.611], [9.881, 5.434, 24.843], [1.824, 5.44, 24.882], [7.392, 3.692, 23.074], [4.877, 4.26, 20.306], [0.676, 0.184, 24.463], [0.016, 3.96, 18.77], [9.918, 3.683, 22.886], [1.825, 8.933, 24.883], [7.46, 10.462, 18.067], [4.626, 5.446, 24.824], [9.82, 0.102, 20.857], [3.256, 8.938, 23.348], [2.006, 5.209, 19.35], [10.274, 7.47, 17.395], [6.181, 9.033, 20.313], [4.627, 1.945, 24.826], [3.306, 5.102, 21.109], [9.918, 7.186, 22.886], [4.667, 7.19, 22.866], [6.146, 5.666, 20.548], [5.498, 3.573, 18.198], [8.509, 5.441, 23.37], [1.842, 7.152, 20.013], [8.509, 1.941, 23.37], [0.676, 7.186, 24.465], [7.394, 7.193, 23.075], [5.917, 0.194, 24.458], [4.626, 8.943, 24.822], [2.317, 9.063, 19.532], [0.678, 3.685, 24.465], [2.138, 0.186, 23.065], [4.666, 3.689, 22.87], [5.057, 0.373, 18.791], [0.634, 5.155, 20.896], [5.841, 2.166, 20.459], [5.919, 3.692, 24.458], [0.393, 3.117, 16.205], [6.865, 7.402, 18.431], [7.066, 5.443, 24.887], [3.93, 5.346, 18.651], [2.141, 3.689, 23.068], [9.881, 8.942, 24.842], [6.447, 1.922, 18.542], [8.809, 1.877, 21.283], [1.828, 1.935, 24.882], [8.297, 2.785, 18.941], [5.919, 7.193, 24.455], [0.762, 9.197, 20.884], [1.281, 8.789, 17.753], [4.56, 4.821, 16.822], [5.782, 9.003, 18.185], [6.485, 1.69, 16.316], [3.258, 1.938, 23.351], [7.069, 1.945, 24.892], [7.39, 0.195, 23.076], [7.355, 7.218, 20.299], [7.066, 8.944, 24.888], [3.257, 5.44, 23.35], [5.069, 0.171, 20.841], [2.138, 7.188, 23.063], [8.508, 8.944, 23.369], [8.713, 8.83, 21.233], [2.186, 0.623, 19.182], [6.646, 2.401, 13.854], [4.665, 0.191, 22.869], [9.886, 1.935, 24.839], [9.917, 0.182, 22.883], [0.035, 7.158, 20.93], [9.64, 3.737, 20.683], [2.191, 1.856, 20.069], [7.882, 5.254, 15.903], [4.875, 0.742, 14.638], [3.825, 8.402, 18.164], [8.296, 3.909, 16.476], [3.575, 9.351, 21.06], [4.887, 8.924, 13.786], [0.762, 1.965, 20.686], [8.051, 5.098, 14.324], [1.52, 3.791, 15.506], [2.662, 7.776, 16.717], [3.283, 1.672, 21.163], [9.766, 10.432, 18.881], [9.186, 9.168, 16.785], [9.514, 3.013, 17.566], [5.72, 2.066, 15.095], [8.689, 5.571, 21.166], [8.943, 10.42, 17.594], [9.28, 1.219, 16.869], [2.588, 3.122, 19.322], [5.755, 9.356, 16.108], [3.277, 9.449, 15.599], [1.06, 7.568, 15.452], [6.426, 5.525, 16.186], [2.639, 4.168, 16.425], [8.856, 6.328, 16.35], [4.675, 9.711, 15.122]]}, "notes_on_the_results": {"note": "This is one small cell. Its step scatters from cell to cell by 0.6 to 1.2 V, depending on the layer, so only the mean of many is a prediction. A state's shares are as the DFT code divides it among the atoms, and another division would give other shares. In 32 of the 112 cells in the mean, cutting 3 bonds or fewer would part the two films. The other 80 have a mean shift of −0.44 ± 0.11 V."}, "run_times": ["melt and quench of 2 cells with the learned potential PET-MAD, 64 runs (171 atoms): 2,286 to 6,537 s each on 4 vCPUs (AMD EPYC, Intel Xeon).", "r²SCAN relaxation, 127 runs (171 atoms): 95 to 1,172 s each on 16 vCPUs (AMD EPYC, Intel Xeon).", "HSE06 single point, 3 runs (171 atoms): 509 to 821 s each on 16 vCPUs (AMD EPYC, Intel Xeon)."]}